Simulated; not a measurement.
{"formula": "Na2AcNpO6", "space_group": "P2_1/c", "property": "spin–orbit splittings at the band edges", "method": {"name": "r²SCAN with spin–orbit coupling", "program": "dft", "known_error": "In our tests on 11 semiconductors with no atom heavier than tellurium, r²SCAN's split-off energies were typically 5% under the measured ones (in Carrier and Wei, arXiv:cond-mat/0403409), while its gaps are usually too narrow, and its spin splittings have had only one test against measurement (Sakano et al., arXiv:1205.3005)."}, "notes": ["The bands, and so the gap, were made self-consistent with spin–orbit coupling, with no atom moved.", "The crystal has an inversion, which with time reversal keeps every level twofold, so no band's spins are split.", "Coordinates of k are in the reciprocal axes of the conventional cell.", "The remaining notes are on the crystal's structure and ground state.", "Where empty 5f levels set the gap, that in r²SCAN can be far narrower than a hybrid functional's, and we haven't tested it against measurement.", "With spin–orbit coupling a gap in r²SCAN is usually too narrow, so it needn't be nearer the real one than the gap without."], "values": {"r²SCAN_gap_without_the_coupling_eV": 1.39, "r²SCAN_gap_with_the_coupling_eV": 0.92, "valence_top_at": "Γ", "conduction_bottom_at": "zone-boundary point k = (0.5, 0, 0)", "valence_spin_splitting_meV": 0, "valence_spin_splitting_coefficient_α_eV_Å": 0, "conduction_spin_splitting_meV": 0, "conduction_spin_splitting_coefficient_α_eV_Å": 0}, "structure": {"cell": {"a": 5.83, "b": 6.105, "c": 10.24, "beta": 124.34}, "sites": [["Na", "4e", 0.2332, 0.0379, 0.7338], ["Ac", "2a", 0, 0, 0], ["Np", "2d", 0.5, 0, 0.5], ["O", "4e", 0.1635, 0.1573, 0.4571], ["O", "4e", 0.2684, 0.7235, 0.419], ["O", "4e", 0.3939, 0.079, 0.2796]], "relaxed_in": "r²SCAN", "starting_structure": "a calculated one from the Alexandria database"}, "ground_state": {"method": "r²SCAN", "program": "dft", "energy_above_hull_meV_per_atom": 47, "magnetic_order": "none"}, "notes_on_the_results": {"notes": ["Without the coupling, neither edge is a threefold level that lies clear of the other bands, so no split-off energy is given."]}, "run_times": {"this_property": ["r²SCAN+SOC single point with band energies (20 atoms, 36 k-points, with a search for the band edges over many further k-points): 6.9 min on 16 vCPUs (AMD EPYC)."]}}